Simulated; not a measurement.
{"step": "Co(EtCp)* → Co(cyclo[C(CHCH3)CHCHCHCH])* + H*", "abbreviations": {"EtCp": "ethylcyclopentadienyl, C7H9"}, "face": "Co(0001)", "about": "Part of a network of reactions for the thermal atomic layer deposition of Co on itself. The slab was cut from the crystal at rev-vdW-DF2's lattice (a = 2.478, c = 4.003 Å), and is 6.0 Å thick, with its lowest 50% of atoms held. It's a magnet in rev-vdW-DF2, with up to 1.7 μB on an atom, and the learned potentials that proposed its structures take no spin. In rev-vdW-DF2's tests of this slab with Cl, CO and an adatom, a finer k-mesh than the energies' moved an energy of adsorption by up to 0.02 eV (1.2%), a wider cell (where the site was the same) by 0.01 eV (0.7%), and more held layers by 0.02 eV (0.9%), where the percentages are of those energies' mean size. r²SCAN+rVV10 makes the clean slab a stronger magnet than rev-vdW-DF2 does (1.80 μB an atom against 1.67), and can stand apart on it: counted from CH₄ and H₂, it puts a C atom 0.67 eV higher, against at most 0.13 on the pure metals without spin.", "method": "Plane-wave PAW DFT in our DFT code. rev-vdW-DF2 made the structures and vibrations, from starts that learned potentials proposed, and r²SCAN+rVV10, optB88-vdW and RPBE are single points on those structures. optB88-vdW is close kin to rev-vdW-DF2, so their agreement shows little, and RPBE has no dispersion, so it binds large fragments too weakly. A star marks what is adsorbed. Each fragment is alone in its cell on a clean face, where a film that grows is crowded and rough. Energies are electronic, with no zero-point energy unless they say so. The slab is Co64, with its lowest 32 atoms held, in a cell of 0.85 nm² by 22.5 Å, with a dipole correction. Its k-mesh is 2×2 shifted for structures and 3×3 shifted for energies, which are extrapolated from a Gaussian smearing of 0.2 eV. Each energy had a search for lower electronic states. rev-vdW-DF2's also tested for a magnet, and the other methods have spin only where it found one. Wavenumbers are with the slab held still, so by the reduced mass the stretch of a bond to one of its atoms is too low, by up to about half where that atom is much the lighter. Reactants and products are each at their lowest found, and apart, from runs that aren't among those timed here. Atoms count as bonded within 1.22 times the sum of their covalent radii plus 0.1 Å, and hollows of different stacking aren't told apart.", "search": "The learned potential PET-MAD began 18 scans and 40 guesses with the bonds half made, and refined the lowest, which it also tried at 24 other places. Another learned potential climbed from 32 copies of the lowest tops. DFT tried 3 of the lowest paths, and a lower one may exist. Moves between sites and conformers are taken to be faster than the step. One calculator jumped between all these structures, which is the likely cause of any warning on its trajectory's energy.", "known_errors": ["Against 15 barriers of small molecules on Ru, Rh, Ir and NiAl, derived from measurements (three are those of functionals that match molecular beams, one of them RPBE), the mean absolute error was 0.41 eV (46% of the mean size) in rev-vdW-DF2, 0.50 (55%) in r²SCAN+rVV10, 0.35 (39%) in optB88-vdW and 0.16 (18%) in RPBE. On average rev-vdW-DF2 put the 7 from the gas 0.56 eV (77%) too low, the 5 splittings on the surface 0.29 eV (31%) too low and the 3 recombinations 0.28 eV (22%) too high. In rev-vdW-DF2, 29 differences between them of over 0.2 eV (0.87 on average) were 58% off, and 86% had the right sign. So rev-vdW-DF2 missed our pass mark (0.2 eV and 25%, with differences under 50% off and 85% right in sign). RPBE met it. Trends between faces are barely tested. No measured case had a halogen, a precursor or a large ligand, or was on Mo or a silicide.", "In all 26 whole reactions that were checked against tabulated enthalpies (of metal halides, carbonyls and RuO₄), all four methods put the way from the gaseous precursor to the film too far uphill, by a mean 1.6 to 1.9 eV a molecule (47% to 57% of the mean size). Their spread doesn't show this error, and how it's shared among the steps is unknown.", "A random 162 steps were searched again on PET-MAD alone, about three times as hard and from another seed. In rev-vdW-DF2 its top was over 0.1 eV lower (about 14% of a typical barrier) in 24, and that much higher in 11. Only 10 of the lower ones were converged saddles that lead to the products, and those were at most 0.5 eV lower.", "As a test of the program alone, VASP made r²SCAN+rVV10 single points on the same structures for 1099 steps of smaller fragments without spin. Its barriers differed from our DFT code's by a mean 0.004 eV (0.6% of their mean size), and by at most 0.03."], "outcome": "The top is a saddle that was converged on DFT's forces, with a negative curvature along its mode. DFT relaxations from its two sides gave the structures before and after it. Those could stop at 0.05 eV/Å, so either may be a shelf and no true minimum.", "top_above_the_reactants_eV": {"rev-vdW-DF2": 0.89, "r²SCAN+rVV10": 0.96, "optB88-vdW": 1.08, "RPBE": 1.56, "range": "0.67 eV, 60% of their mean size (0.19 eV without RPBE)"}, "reaction_energy_eV": {"rev-vdW-DF2": 0.13, "r²SCAN+rVV10": 0.09, "optB88-vdW": 0.35, "RPBE": 0.94, "range": "0.85 eV, 225% of their mean size (0.26 eV without RPBE)", "signs": "agree"}, "rates": {"about": "By transition-state theory, at kT/h over the highest in free energy of the top and the two sides, with no tunnelling, diffusion or count of equivalent paths. Where two fragments meet, a constant is per site, and is to be multiplied by both coverages. The adsorbate's atoms vibrate harmonically on a rigid slab, with imaginary modes and those under 50 cm⁻¹ raised to that, which understates the entropy of what is loosely bound.", "°C": [200, 300, 400], "forward": {"rev-vdW-DF2_zero_point_change_to_the_top_eV": -0.21, "rev-vdW-DF2_prefactor_over_the_top_at_300_°C_per_s": "1.1e+12", "log10_rate_constant_per_s": {"rev-vdW-DF2": [4.8, 6.1, 7.0], "r²SCAN+rVV10": [4.0, 5.5, 6.5], "optB88-vdW": [2.7, 4.4, 5.6], "RPBE": [-2.4, 0.2, 2.0], "range": [7.2, 5.9, 5.0], "range_without_RPBE": [2.1, 1.7, 1.4]}}, "backward": {"rev-vdW-DF2_zero_point_change_to_the_top_eV": 0.01, "rev-vdW-DF2_prefactor_over_the_top_at_300_°C_per_s": "7.0e+12", "log10_rate_constant_per_s": {"rev-vdW-DF2": [4.7, 6.2, 7.2], "r²SCAN+rVV10": [3.4, 5.1, 6.3], "optB88-vdW": [4.9, 6.3, 7.3], "RPBE": [6.2, 7.4, 8.2], "range": [2.8, 2.3, 1.9], "range_without_RPBE": [1.5, 1.2, 1.0]}}}, "in_rev-vdW-DF2": {"apart": {"Co(EtCp)*": "Co to 3 Co", "Co(cyclo[C(CHCH3)CHCHCHCH])*": "Co to 4 Co; C to 1 Co (×5)", "H*": "H to 3 Co"}, "along_the_path": {"before": {"eV_against_the_top_on_the_structures_mesh": -0.23, "parting_C6–H7_Å": 1.17, "bonded": "Co to 4 Co; C to 1 Co (×3); C to 2 Co"}, "top": {"eV_against_the_top_on_the_structures_mesh": 0.0, "parting_C6–H7_Å": 1.57, "bonded": "Co to 4 Co; C to 1 Co (×3); C to 2 Co"}, "after": {"eV_against_the_top_on_the_structures_mesh": -0.53, "parting_C6–H7_Å": 2.6, "bonded": "Co to 4 Co; H to 1 Co; C to 1 Co (×3); C to 2 Co"}}, "at_the_top": {"bonds_to_the_slab_Å": {"Co1–Co(s)": [2.16, 2.28, 2.6, 2.61], "C10–Co(s)": [2.27], "C12–Co(s)": [2.18, 2.28], "C14–Co(s)": [2.09], "C16–Co(s)": [2.16]}, "own_bonds_Å": {"Co1–C6": 2.05, "C2–C6": 1.52, "Co1–H7": 1.53, "Co1–C9": 2.01, "C6–C9": 1.45, "Co1–C10": 2.24, "C9–C10": 1.46, "C10–C12": 1.47, "C12–C14": 1.48, "C9–C16": 1.46, "C14–C16": 1.45}, "bader_charge_e": -0.44, "bader_charges_e": {"Co1": 0.23, "C2": 0.04, "C6": -0.07, "C9": -0.1, "C10": -0.18, "C12": -0.21, "C14": -0.18, "C16": -0.12}, "work_function_eV": {"clean": 5.21, "with_it": 3.86}, "d_band_centre_of_the_bonded_atoms_when_clean_eV": -1.39, "moment_of_the_cell_μB": {"clean": 106.89, "with_it": 106.65}, "largest_move_of_a_slab_atom_Å": 0.22, "wavenumbers_cm-1": "807i 71 71 85 107 142 200 207 217 236 258 275 371 401 441 538 587 598 676 715 734 765 803 856 880 920 963 967 1002 1016 1048 1072 1159 1191 1226 1265 1279 1316 1364 1394 1440 1441 1880 2928 2955 2975 2989 3002 3015 3071 3091", "structure_Å": "Co1 0.00 0.00 1.67; C2 0.35 2.40 3.80; H3 -0.64 2.68 4.17; H4 1.09 2.64 4.59; H5 0.57 3.03 2.92; C6 0.42 0.93 3.45; H7 -0.86 0.94 2.53; H8 0.04 0.26 4.23; C9 1.61 0.43 2.78; C10 1.85 -0.97 2.47; H11 1.38 -1.79 3.01; C12 3.23 -1.09 1.96; H13 3.82 -1.95 2.30; C14 3.80 0.27 1.93; H15 4.86 0.46 2.20; C16 2.75 1.20 2.27; H17 2.95 2.22 2.60; Co(s) 1.76 -1.25 0.22; Co(s) 0.58 1.04 -0.12; Co(s) -0.75 -1.29 -0.05; Co(s) -1.90 0.90 0.13; Co(s) 4.22 -1.24 0.03; Co(s) 3.04 1.03 0.13"}}, "doubts": ["Some of these results are doubtful; see the notes after them."], "notes_on_the_results": {"doubts": ["Co(cyclo[C(CHCH3)CHCHCHCH])* has a ring that lies on the slab, and holds its Co by only one carbon, so it's well on the way to splitting."]}, "run_times": ["a search for a fragment's poses with the learned potential PET-MAD (81 atoms): 795 s on 16 vCPUs (AMD EPYC).", "a search for a step's saddles with the learned potential PET-MAD (81 atoms): 1,225 s on 16 vCPUs (AMD EPYC).", "rev-vdW-DF2 search for a saddle and its ends in our DFT code, with the learned potential PET-MAD choosing the steps (81 atoms): 1,100 s on 16 vCPUs (Intel Xeon).", "rev-vdW-DF2 relaxation of a slab in our DFT code (64 atoms): 82 s on 16 vCPUs (Intel Xeon).", "rev-vdW-DF2 single point on a slab in our DFT code, with a search for lower electronic states, 3 runs (64 to 81 atoms): 138 to 551 s each on 16 vCPUs (Intel Xeon).", "r²SCAN+rVV10 single point on a slab in our DFT code, with a search for lower electronic states, 2 runs (64 to 81 atoms): 241 to 384 s each on 16 vCPUs (AMD EPYC).", "optB88-vdW single point on a slab in our DFT code, with a search for lower electronic states, 2 runs (64 to 81 atoms): 211 to 277 s each on 16 vCPUs (AMD EPYC, Intel Xeon).", "RPBE single point on a slab in our DFT code, with a search for lower electronic states, 2 runs (64 to 81 atoms): 124 to 330 s each on 16 vCPUs (AMD EPYC, Intel Xeon).", "searches for saddles and their ends with a learned potential, and not DFT (81 atoms): 21 s on one shared H100.", "rev-vdW-DF2 force constants of an adsorbate by finite differences in our DFT code, 3 runs (81 atoms): 947 to 2,202 s each on 16 vCPUs (AMD EPYC, Intel Xeon)."]}